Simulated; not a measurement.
{"formula": "Tl2SrZrSe4", "space_group": "P2/m", "property": "band gap", "method": {"name": "HSE06, without phonons or spin–orbit coupling, but for the values that name the coupling", "program": "dft", "known_error": "In our tests on 27 semiconductors to which it gave under 1 eV, HSE06 missed the measured gap by 0.2 eV on average."}, "notes": ["The change that spin–orbit coupling makes to the gap is from HSE06 made self-consistent with it.", "Coordinates of k are in the reciprocal axes of the conventional cell."], "values": {"band_gap_eV": 0.55, "gap_type": "direct", "valence_top_at": "zone-boundary point k = (0, 0, 0.5)", "conduction_bottom_at": "zone-boundary point k = (0, 0, 0.5)", "least_direct_gap_eV": 0.55, "band_gap_with_spin_orbit_eV": 0.51, "least_direct_gap_with_spin_orbit_eV": 0.51}, "structure": {"cell": {"a": 7.346, "b": 4.104, "c": 7.926, "beta": 106.73}, "sites": [["Tl", "1a", 0, 0, 0], ["Tl", "1e", 0.5, 0.5, 0], ["Sr", "1f", 0, 0.5, 0.5], ["Zr", "1g", 0.5, 0, 0.5], ["Se", "2m", 0.2725, 0, 0.711], ["Se", "2n", 0.2928, 0.5, 0.2974]], "relaxed_in": "r²SCAN+rVV10", "starting_structure": "a calculated one from the Alexandria database"}, "ground_state": {"method": "r²SCAN+rVV10", "program": "dft", "energy_above_hull_meV_per_atom": 55, "band_gap_eV": 0.23, "band_gap_with_spin_orbit_eV": 0.2, "magnetic_order": "none"}, "notes_on_the_results": {"notes": ["The coupling changes the ground state's gap by at most a third, and on average narrows its direct gaps by under a third of the least one, so the bands are taken not to be inverted by it."]}, "run_times": {"this_property": ["HSE06 single point with band energies, 6 runs (8 atoms): from 11 s (30 k-points, bands at 7 k-points) to 38 s (72 k-points, bands at 3 k-points) on 16 vCPUs (Intel Xeon), summing to 2.1 min.", "HSE06+SOC single point with band energies, 2 runs (8 atoms, 45 k-points): 91 s (bands at 1 k-point) and 1.7 min (bands at 7 k-points) on 16 vCPUs (Intel Xeon).", "Together these used 86 vCPU-minutes."]}}